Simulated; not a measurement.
{"material": "amorphous Sn₆₅In₂₀W₁₅ oxide", "nominal_atomic_percent": {"In": 6.56, "O": 67.21, "Sn": 21.31, "W": 4.92}, "how_its_cells_were_made": "The learned potential PET-MAD-S 1.6 cooled 6 melts of about 99 atoms (starting temperature 3400 to 3800 K) at 74 to 84 K/ps, with its pressure corrected to DFT's, to 45% of their starting temperature, and then to 300 K in a few ps. VASP, in r²SCAN+rVV10 without spin, then relaxed each glass's atoms and volume at 0 K. Springs kept the hot anions from pairing. So fast a quench leaves more disorder than a real glass has, and the composition may really crystallise or unmix.", "cell": "Number 2 of 6. One cell's values scatter about the glass's.", "atoms_in_the_cell": {"In": 6, "O": 66, "Sn": 21, "W": 5}, "structure": {"method": "A learned potential's quench, last relaxed in r²SCAN+rVV10 by our DFT code.", "cubic_cell_side_angstrom": 10.907, "positions_angstrom": {"In": [[3.2, 1.62, 9.93], [9.99, 10.28, 7.92], [2.94, 7.79, 4.76], [9.0, 6.43, 2.14], [0.28, 2.42, 10.56], [2.96, 8.31, 1.55]], "O": [[4.11, 5.18, 0.68], [8.2, 2.5, 2.67], [4.21, 9.59, 0.36], [8.09, 6.14, 9.61], [8.71, 3.13, 5.16], [6.1, 9.93, 2.37], [1.95, 0.21, 6.44], [9.26, 4.04, 8.5], [6.52, 3.55, 10.36], [1.08, 8.09, 6.08], [3.5, 8.66, 6.75], [3.34, 9.42, 3.43], [7.29, 7.45, 1.89], [4.64, 2.07, 7.73], [3.44, 3.61, 9.44], [7.21, 2.59, 7.6], [7.45, 0.89, 0.65], [4.78, 7.38, 2.17], [10.2, 0.69, 0.69], [4.99, 7.1, 4.77], [5.67, 7.18, 10.19], [0.44, 4.15, 6.84], [1.33, 1.75, 8.81], [0.47, 2.02, 4.75], [10.2, 1.36, 7.02], [2.05, 5.8, 5.28], [2.26, 7.27, 10.65], [7.71, 0.5, 5.88], [0.97, 9.31, 8.59], [7.65, 5.22, 6.94], [8.29, 9.01, 7.85], [10.24, 6.31, 3.76], [4.85, 0.99, 1.84], [10.26, 6.64, 0.51], [0.93, 4.48, 10.28], [1.13, 0.37, 2.66], [10.01, 6.37, 6.36], [6.26, 7.76, 7.2], [2.06, 7.02, 2.92], [9.48, 0.2, 3.37], [0.25, 3.87, 2.53], [7.43, 4.9, 1.67], [2.0, 2.07, 0.77], [8.98, 0.62, 9.31], [5.15, 1.0, 10.25], [2.82, 3.07, 6.22], [0.03, 8.85, 3.49], [2.71, 5.72, 8.09], [9.7, 9.18, 9.89], [5.42, 1.58, 5.17], [5.67, 9.67, 4.86], [3.37, 10.61, 8.79], [2.68, 3.96, 3.33], [9.87, 9.87, 5.87], [7.32, 5.72, 4.41], [5.46, 5.24, 8.14], [0.13, 6.7, 8.82], [7.97, 8.28, 4.74], [9.49, 3.56, 0.11], [5.51, 3.55, 3.18], [9.18, 9.43, 1.39], [0.98, 9.26, 0.98], [7.03, 9.63, 10.49], [3.2, 1.47, 3.89], [4.94, 4.41, 5.82], [6.02, 10.64, 7.6]], "Sn": [[7.34, 3.9, 3.72], [1.07, 6.21, 7.01], [1.13, 2.16, 6.74], [7.74, 2.95, 0.84], [3.92, 4.09, 7.58], [1.19, 5.36, 3.47], [7.16, 9.43, 6.23], [6.19, 8.17, 3.43], [9.4, 4.44, 6.5], [7.19, 4.39, 8.73], [10.07, 8.0, 5.12], [10.01, 5.29, 9.93], [7.11, 7.91, 9.11], [0.43, 8.09, 10.34], [9.52, 1.11, 5.13], [2.74, 5.36, 10.19], [4.64, 0.04, 3.63], [6.08, 6.08, 6.07], [1.55, 2.3, 2.84], [4.09, 3.18, 4.49], [5.8, 6.16, 0.97]], "W": [[6.09, 1.38, 6.92], [10.67, 10.17, 2.33], [5.56, 10.69, 0.59], [2.43, 9.82, 7.56], [8.76, 10.62, 10.84]]}}, "density": {"method": "The volume that VASP's r²SCAN+rVV10 gave after the learned potential's quench.", "known_error": "It was 4% from the measured density (root mean square) in 45 oxide glasses and dense films.", "g_per_cm3": 6.6}, "thermal_conductivity": {"method": "Calculated by the harmonic theory of Allen and Feldman, in r²SCAN+rVV10 without spin, by our plane-wave PAW DFT code. That relaxed the cell's atoms again at its volume, to 0.003 eV/Å, and found its force constants by perturbation theory, at 500 eV and Γ. They were interpolated to 4×4×4 wavevectors, with the long-ranged forces of the Born charges. A mode's diffusivity sums its couplings to the others by the heat flux, and we gave that sum's delta function a Gaussian's standard deviation of 1.1 meV, which is four spacings of the lower half of the modes. The modes have Bose–Einstein statistics, and the structure is frozen at every temperature. Anharmonicity, the long free paths of sound waves, any electrons' heat and a film's interfaces are left out.", "known_error": "It usually reads low, and it failed its check on films. For about 55 bulk oxide glasses at room temperature, it gave a median 0.8 of the measured value, and 0.65 to 1.1 for eight in ten. About a quarter of those were measured as diffusivities, which we multiplied by our own heat capacities. For 19 oxide and nitride films the median was 0.8 too, but that range was 0.5 to 1.6, and it predicted the changes between one laboratory's films no better than assuming none. In–Zn and In–Ga–Zn oxides read 0.45 to 0.75, and no oxide of Hf or Zr could be checked. Other temperatures are nearly unchecked, and the cold values can be much lower still, as Si₃N₄'s was at 100 K.", "at_300_k_w_per_m_k": 0.7, "along_x_y_and_z_at_300_k_w_per_m_k": [0.65, 0.714, 0.738], "by_temperature_w_per_m_k": {"100 K": 0.397, "150 K": 0.518, "200 K": 0.601, "250 K": 0.659, "300 K": 0.7, "400 K": 0.752, "500 K": 0.781, "600 K": 0.798}}, "dielectric_response": {"method": "Perturbation theory in r²SCAN+rVV10 by our DFT code, on a shifted 2×2×2 mesh, with the ions' part from the harmonic modes at Γ. One soft mode can dominate that part in a cell.", "known_error": "These weren't themselves checked against measurements. In 356 oxide cells both constants were a median 2% above those of a method in VASP, whose static constant erred by about 25% against measured oxides. That one was 1.6 to 1.8 times too high for five of nine films with much La or Zr, and only 0.4 to 0.6 of the four highest measured constants, those of Nb₂O₅, SrTa₂O₆, LaLuO₃ and a bismuth borate.", "electronic_dielectric_constant": 4.27, "static_dielectric_constant": 14.5, "mean_born_charges_e": {"In": 3.47, "O": -2.07, "Sn": 4.16, "W": 5.71}}, "run_times": ["r²SCAN+rVV10 relaxation, perturbation theory with a field and Allen–Feldman sums in our DFT code (98 atoms): 658 s on 16 vCPUs (AMD EPYC)."]}